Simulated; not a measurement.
{"property": "binding energies and charge levels of a defect pair", "host": "silicon", "formula": "Si", "space_group": "Fd-3m", "defect": "S on a site of Si next to Sn on a site of Si", "symbol": "S_Si–Sn_Si", "method": "The defects' values and the gaps are calculated by DFT, and not measured. The main ones are the hybrid HSE06's, with r²SCAN's beside them where those were obtained. The program is the DFT code, a plane-wave PAW code, at 420 eV, with one mean-value k-point in each supercell. In every functional the cell is held at r²SCAN's lattice, and the host's sites and the distances between them are r²SCAN's. At each charge r²SCAN relaxed many starts in the small cell (sites, bonds made or broken, spins and random moves), and the best of those in the main cell. HSE06 then relaxed the best few at the charges that might be stable, with further starts where a carrier might settle on one atom. In the main cell the lowest states' energies add r²SCAN's change from that k-point to a 2×2×2 mesh. Charged cells have Kumagai and Oba's correction (Phys. Rev. B 89, 195205), by our own code, with the static permittivity. Band edges are the perfect crystal's in the same functional, a hybrid's from a coarse mesh plus r²SCAN's change to a fine one, and they aren't shifted to the measured gap. As a check of the size, r²SCAN's lowest structures were relaxed again in the large cell. There is no spin–orbit coupling, dispersion term or vibrational energy. Each run's spin is collinear and fixed. Open shells with no net spin were tried only on dangling bonds in a covalent crystal, or where some moments had turned over by themselves. Holes on separate anions were mostly tried only with parallel spins, so their net spin is undecided.", "known_error": "Against 60 measured levels of pairs, most of them in Si and none a deep one in an oxide, this method's HSE06 missed by 0.09 eV on average and by at most 0.42, so close levels or spins may be in the wrong order, and 14 of the 60 came out metastable or at or beyond a band's edge. Against 18 measured binding energies HSE06 missed by 0.21 eV on average and by at most 0.74, nearly always binding too strongly. Other functionals' values weren't checked against measurements. Levels in wide-gap oxides and nitrides are probably less sure, since they move with the share of exact exchange. The large cell moved about 95% of r²SCAN's levels and bindings by 0.09 eV or less, though it tends to move a layered host's further. Searching 61 defects again, with three times the random moves, found a lower state in HSE06 for 5 of them, by 0.2 to 0.5 eV, and at 7 of 183 stable charges.", "definitions": "The two parts are nearest neighbours of their kinds of site, and an interstitial lies beside its partner or on an atom beside it. A binding energy is the separate parts' energy less the pair's, so it's positive where they attract. At a fixed charge the parts share it in the cheapest way that their counted states allow, which may leave a hole (h⁺) or an electron (e⁻) to the crystal. At a given Fermi level each has its own stable charge, and electrons come and go at that level. A neutral defect is the lowest of its neutral state and its charged ones with their carriers given to the crystal, at the band's edge or self-trapped. Each charge has the lowest sites, shape and spin that were found for it, so a level may join states on unlike sites. Levels are thermodynamic. Stable charges, structures and unlabelled values are HSE06's. A level at or just beyond an edge is of a localised state, and may lie inside the real gap, above all where HSE06's is too narrow. Another functional's values are for the same charges, from its own valence band, and may lie outside its own gap. They're left out where no such state was obtained in it, or its lowest isn't counted. A state isn't counted if a carrier has over 30% of its weight spread on the far half of the atoms, so shallow, hydrogen-like levels are missing, and such a donor or acceptor shows as charged across the gap. Nor is one in which the host breaks down at an extreme charge, by joining its anions with more holes than the parts bring or by further atoms leaving their sites, though most that have a milder charge's shape do count, as do most pairs with v_O at +2. Such states weren't searched in full. A state's energy is its cell's less the perfect cell's, with its electrons exchanged at the valence band's top and no reservoir for its atoms. Its nearest atoms are in Å from its middle. An atom's moment is the spin in its share of the cell, which can be a neighbour's dangling bond's. A small v is a vacancy.", "notes_with_values_in_HSE06_unless_they_name_another_method": [], "band_gap_eV": {"HSE06": 1.14, "r2SCAN": 0.77}, "binding_energies": {"at_fixed_charge": [{"reaction": "S_Si(+2) + Sn_Si(0) → S_Si–Sn_Si(+2)", "binding_eV": {"HSE06": 0.45, "r2SCAN": 0.45, "r2SCAN_in_the_large_cell": 0.45}}, {"reaction": "S_Si(+1) + Sn_Si(0) → S_Si–Sn_Si(+1)", "binding_eV": {"HSE06": 0.37, "r2SCAN": 0.37, "r2SCAN_in_the_large_cell": 0.37}}, {"reaction": "S_Si(0) + Sn_Si(0) → S_Si–Sn_Si(0)", "binding_eV": {"HSE06": 0.32, "r2SCAN": 0.32, "r2SCAN_in_the_large_cell": 0.33}}], "by_fermi_level_in_HSE06": [{"fermi_level": "the valence band's top", "reaction": "S_Si(+2) + Sn_Si(0) → S_Si–Sn_Si(+2)", "binding_eV": {"HSE06": 0.45}}, {"fermi_level": "mid-gap", "reaction": "S_Si(+1) + Sn_Si(0) → S_Si–Sn_Si(+2) + e⁻", "binding_eV": {"HSE06": 0.41}}, {"fermi_level": "the conduction band's bottom", "reaction": "S_Si(0) + Sn_Si(0) → S_Si–Sn_Si(0)", "binding_eV": {"HSE06": 0.32}}], "between_neutral_defects_in_HSE06": {"binding_eV": {"HSE06": 0.32}, "with_their_carriers_in_the_crystal": []}, "further_apart_in_r2SCAN": {"charge": 2, "about": "Some pairings beyond nearest neighbours, on the nearest pair's kinds of site, each relaxed once at its spin, with no search. A negative energy means that it's bound more strongly.", "pairings": [{"sites_apart_Å": 3.85, "energy_above_the_nearest_pair_eV": {"r2SCAN": 0.43}}, {"sites_apart_Å": 4.52, "energy_above_the_nearest_pair_eV": {"r2SCAN": 0.47}}, {"sites_apart_Å": 5.45, "energy_above_the_nearest_pair_eV": {"r2SCAN": 0.46}}]}}, "stable_charges_in_HSE06": [2, 1, 0], "charge_transition_levels": [{"transition": "(+2/+1)", "above_valence_band_eV": {"HSE06": 0.61, "r2SCAN": 0.3, "r2SCAN_in_the_large_cell": 0.3}, "below_conduction_band_in_HSE06_eV": 0.53}, {"transition": "(+1/0)", "above_valence_band_eV": {"HSE06": 0.96, "r2SCAN": 0.64, "r2SCAN_in_the_large_cell": 0.62}, "below_conduction_band_in_HSE06_eV": 0.19}], "parts_alone": {"S_Si": {"stable_charges_in_HSE06": [2, 1, 0], "charge_transition_levels": [{"transition": "(+2/+1)", "above_valence_band_eV": {"HSE06": 0.54, "r2SCAN": 0.22, "r2SCAN_in_the_large_cell": 0.22}, "below_conduction_band_in_HSE06_eV": 0.61}, {"transition": "(+1/0)", "above_valence_band_eV": {"HSE06": 0.91, "r2SCAN": 0.58, "r2SCAN_in_the_large_cell": 0.57}, "below_conduction_band_in_HSE06_eV": 0.24}]}, "Sn_Si": {"stable_charges_in_HSE06": [0], "charge_transition_levels": []}}, "states": [{"method": "HSE06, with r²SCAN's change to the finer mesh in its energy", "charge": 2, "stable_for_fermi_levels_eV": [0.0, 0.61], "net_spin_μB": 0, "structure": "One S lies on a 4-fold site of Si, with 3 Si at 2.38 Å and 1 Sn at 2.68 Å. One Sn lies on a 4-fold site of Si, with 3 Si at 2.53 Å and 1 S at 2.68 Å. Those two atoms are 2.68 Å apart.", "energy_eV": {"HSE06": -5657.868}, "of_which_Kumagai_Oba_correction_eV": 0.504, "nearest_atoms": ["S -0.78 0.77 0.78", "Sn 0.78 -0.77 -0.78", "Si 0.71 2.09 2.09", "Si -2.09 -0.71 2.09", "Si -2.09 2.09 -0.71", "Si 2.16 -2.16 0.82", "Si -0.82 -2.16 -2.16", "Si 2.17 0.83 -2.17"]}, {"method": "HSE06, with r²SCAN's change to the finer mesh in its energy", "charge": 1, "stable_for_fermi_levels_eV": [0.61, 0.96], "net_spin_μB": 1, "structure": "One Sn lies on a 4-fold site of Si, with 3 Si at 2.53 Å and 1 S at 2.64 Å. One S lies on a 4-fold site of Si, with 3 Si at 2.41 to 2.42 Å and 1 Sn at 2.64 Å. Those two atoms are 2.64 Å apart. Its largest moments, in μB, are 0.14 on Si, 0.13 on Si and 0.13 on Si.", "energy_eV": {"HSE06": -5657.255}, "of_which_Kumagai_Oba_correction_eV": 0.156, "nearest_atoms": ["Sn 0.76 0.76 -0.76", "S -0.76 -0.76 0.76", "Si -2.08 0.77 2.08", "Si 0.77 -2.08 2.08", "Si -2.08 -2.08 -0.78", "Si 2.17 2.17 0.80", "Si -0.80 2.17 -2.17", "Si 2.17 -0.80 -2.17"]}, {"method": "HSE06, with r²SCAN's change to the finer mesh in its energy", "charge": 0, "stable_for_fermi_levels_eV": [0.96, 1.14], "net_spin_μB": 0, "structure": "One Sn lies on a 4-fold site of Si, with 3 Si at 2.53 Å and 1 S at 2.62 Å. One S lies on a 4-fold site of Si, with 3 Si at 2.43 to 2.45 Å and 1 Sn at 2.62 Å. Those two atoms are 2.62 Å apart.", "energy_eV": {"HSE06": -5656.298}, "of_which_Kumagai_Oba_correction_eV": 0, "nearest_atoms": ["Sn 0.76 0.76 -0.76", "S -0.76 -0.76 0.76", "Si -2.07 0.81 2.07", "Si 0.81 -2.07 2.07", "Si -2.08 -2.08 -0.82", "Si 2.17 2.17 0.78", "Si -0.79 2.17 -2.18", "Si 2.17 -0.79 -2.18"]}], "search": {"charges_tried": [-2, -1, 0, 1, 2, 3, 4], "r2SCAN_relaxations_in_the_small_cell": 284, "r2SCAN_relaxations_in_the_main_cell": 19, "HSE06_relaxations": 3}, "host_crystal": {"lattice": "relaxed in r²SCAN", "primitive_cell_Å": ["0.0000 2.7221 -2.7221", "-2.7221 -2.7221 0.0000", "0.0000 2.7221 2.7221"], "atoms_Å": ["Si -2.0415 0.6805 -2.0416", "Si -0.6805 2.0416 2.0416"], "static_permittivity_in_r2SCAN_xx_yy_zz": [11.7, 11.7, 11.7], "supercells": {"small": {"atoms": 64, "nearest_image_Å": 10.9}, "main": {"atoms": 216, "nearest_image_Å": 16.3, "matrix": [[-3, -6, -3], [-3, 0, 3], [-3, 0, -3]], "k_point": [0.23, -0.23, -0.25]}, "large": {"atoms": 512, "nearest_image_Å": 21.8}}}, "run_times": ["search of many r²SCAN relaxations, four at a time, in the small cell, 10 runs (64 atoms): 379 to 1,202 s each on 16 vCPUs (AMD EPYC).", "r²SCAN relaxation, in the main cell, 23 runs: 70 to 423 s each on 8 vCPUs (AMD EPYC).", "HSE06 band edges, in the primitive cell (2 atoms): 7 s on 32 vCPUs (AMD EPYC).", "r²SCAN band edges, in the primitive cell, 2 runs (2 atoms): 6 to 14 s each on 32 vCPUs (AMD EPYC).", "HSE06 relaxation, in the main cell, 4 runs: 7 to 16 s each on one H100.", "r²SCAN single point, in the main cell on 2×2×2 k-points, 13 runs: 76 to 273 s each on 16 vCPUs (AMD EPYC).", "r²SCAN single point, in the main cell, 3 runs: 58 to 142 s each on 8 vCPUs (AMD EPYC).", "r²SCAN relaxation, in the large cell: 113 s on 32 vCPUs (AMD EPYC).", "r²SCAN relaxation, in the large cell, 3 runs: 9 to 17 s each on one H100."]}